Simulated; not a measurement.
{"formula": "Ba5(BO3)3F", "space_group": "Pnma", "property": "relaxed structure and ground state", "method": {"name": "vdW-DF-cx", "program": "VASP 6.6.1", "in_general": "The crystal is relaxed with density functional theory in VASP, a plane-wave PAW code, using vdW-DF-cx, a nonlocal van der Waals functional, with spin. DFT starts from a learned potential's guess (PET-MAD or PET-OMat) where that lies near the starting structure, and from the starting structure too where the guess goes far. A few collinear magnetic orders are tried wherever a moment survives, and the relaxation keeps the starting symmetry unless such an order lowers it. All this is at 0 K, for perfectly ordered crystals, without zero-point energy, spin–orbit coupling or a Hubbard U. VASP gives the energies, forces and stresses, and our own optimiser moves the atoms and the cell, with the stress corrected for the finite cutoff."}, "values": {"volume_Å3_per_atom": 15.85, "density_g_per_cm3": 5.13, "formation_energy_eV_per_atom": -3.024, "band_gap_eV": 4.28, "least_direct_gap_eV": 4.28, "magnetic_order": "none"}, "structure": {"cell": {"a": 7.57, "b": 14.683, "c": 10.268}, "sites": [["Ba", "4c", 0.2102, 0.25, 0.0215], ["Ba", "8d", 0.028, 0.6106, 0.251], ["Ba", "8d", 0.2407, 0.1193, 0.3741], ["B", "4c", 0.2181, 0.25, 0.6144], ["B", "8d", 0.1981, 0.04, 0.06], ["O", "4c", 0.0616, 0.25, 0.5447], ["O", "4c", 0.2168, 0.25, 0.7506], ["O", "4c", 0.379, 0.25, 0.5497], ["O", "8d", 0.0871, 0.088, 0.1435], ["O", "8d", 0.2165, 0.0379, 0.6049], ["O", "8d", 0.2246, 0.0689, 0.932], ["F", "4c", 0.3953, 0.25, 0.2358]], "relaxed_in": "vdW-DF-cx", "starting_structure": "a measured one from the Crystallography Open Database", "before_relaxation": {"space_group": "Pnma", "cell": {"a": 7.608, "b": 14.83, "c": 10.287}, "sites": [["Ba", "4c", 0.2123, 0.25, 0.0207], ["Ba", "8d", 0.0262, 0.6101, 0.2517], ["Ba", "8d", 0.2441, 0.1195, 0.3737], ["B", "4c", 0.2194, 0.25, 0.6147], ["B", "8d", 0.1996, 0.0407, 0.0597], ["O", "4c", 0.0654, 0.25, 0.5461], ["O", "4c", 0.2187, 0.25, 0.7494], ["O", "4c", 0.3794, 0.25, 0.5507], ["O", "8d", 0.0919, 0.0884, 0.1428], ["O", "8d", 0.2193, 0.0373, 0.6052], ["O", "8d", 0.2265, 0.0685, 0.9336], ["F", "4c", 0.3984, 0.25, 0.2351]]}}, "measured": ["Measured at an unlisted temperature: a = 7.608 Å, b = 14.830 Å and c = 10.287 Å (Rashchenko et al., Journal of Applied Crystallography, 2013; COD 2300387). The relaxed volume is 1.7% smaller. In the measured cell, the relaxed fractional coordinates put every atom within 0.04 Å of its measured place."], "notes_on_the_results": {"notes": ["Relaxed Ba₅(BO₃)₃F: space group Pnma, 72 atoms in the primitive cell, 15.85 Å³ per atom, 5.13 g/cm³", "Neighbours: Ba1 has 1 F at 2.61 Å and 7 O at 2.61 to 2.84 Å [1 more F at 3.45 Å]. Ba2 has 9 O at 2.60 to 3.15 Å. Ba3 has 2 F at 2.66 and 3.43 Å and 6 O at 2.66 to 2.93 Å [1 more O at 3.62 Å]. B1 and B2 have 3 O at 1.38 to 1.40 Å. O1, O2 and O3 have 1 B at 1.38 to 1.40 Å and 5 Ba at 2.61 to 3.01 Å. O4 and O6 have 1 B at 1.39 Å and 4 Ba at 2.67 to 3.15 Å. O5 has 1 B at 1.39 Å and 3 Ba (1 at 2.60, 1 at 2.66 and 1 at 2.67 Å). F has 6 Ba (3 at 2.61 to 2.66 and 3 at 3.43 to 3.45 Å). The shortest Ba–B distance is 3.05 Å and Ba–Ba 3.79 Å.", "Formation energy: −3.024 eV per atom, from bcc Ba (space group Im-3m), α-rhombohedral B (space group R-3m), O₂ molecules and F₂ molecules.", "Magnetism: no moments survive from a start with parallel spins.", "Band gap (vdW-DF-cx): 4.28 eV, direct, at Γ."]}, "run_times": {"this_calculation": ["The learned potential PET-MAD, first guess at the structure, which DFT may not use (72 atoms): 19 s on 4 vCPUs (AMD EPYC).", "VASP, vdW-DF-cx single point, 2 runs (72 atoms): 11 min (4 k-points, spin-polarised, light settings) and 25 min (16 k-points) on 32 vCPUs.", "The learned potential PET-OMat, finite-difference Hessian to precondition DFT's relaxation (72 atoms): 18 s on 4 vCPUs (AMD EPYC).", "VASP, vdW-DF-cx relaxation (72 atoms, 4 k-points, 5 steps): 28 min on 32 vCPUs (AMD EPYC).", "VASP, vdW-DF-cx single point with band energies (72 atoms, 12 k-points, bands at 32 k-points): 42 min on 32 vCPUs (AMD EPYC).", "Together these used 56 vCPU-hours."]}}